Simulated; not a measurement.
{"formula": "BaSc2Te4", "space_group": "Pnma", "property": "point defect", "of": {"defect": "Ba on Sc's site", "site": ["Sc", "4c", 0.0561, 0.25, 0.3904]}, "method": {"name": "HSE06 supercell at one k-point, with the atoms held where r²SCAN+rVV10 left them after a search in PBEsol, and corrected for its size", "program": "VASP 6.6.1, with our DFT code for the band gap and the permittivities, and pydefect 0.10.1 for the correction"}, "notes": ["Only the nearest neighbours are listed, so longer bonds may be left out.", "A shallow level's depth isn't the hybrid's own, since the model takes its mass and permittivity from the study in r²SCAN.", "The remaining notes are on the crystal's structure and ground state.", "Without spin–orbit coupling, a narrow gap in r²SCAN+rVV10 of a compound of Sb, Te, Hg or Tl can be too wide as well as too narrow.", "With spin–orbit coupling a gap in r²SCAN+rVV10 is usually too narrow, so it needn't be nearer the real one than the gap without."], "caution": "Some of these results are doubtful; see the notes after them.", "structure": {"cell": {"a": 13.349, "b": 4.284, "c": 15.595}, "sites": [["Ba", "4c", 0.2374, 0.25, 0.1718], ["Sc", "4c", 0.0561, 0.25, 0.3904], ["Sc", "4c", 0.0804, 0.25, 0.9035], ["Te", "4c", 0.0882, 0.25, 0.5738], ["Te", "4c", 0.297, 0.25, 0.8502], ["Te", "4c", 0.3781, 0.25, 0.5264], ["Te", "4c", 0.4716, 0.25, 0.2845]], "relaxed_in": "r²SCAN+rVV10", "starting_structure": "a calculated one from the Materials Project"}, "values": {"host_band_gap_eV": 1.04, "stable_charges": [0, -1], "transition_levels": [{"charges": "0/-1", "above_valence_band_eV": 0.02, "below_conduction_band_eV": 1.02, "kind": "shallow acceptor"}]}, "ground_state": {"method": "r²SCAN+rVV10", "program": "our DFT code", "energy_above_hull_meV_per_atom": 0, "magnetic_order": "none"}, "notes_on_the_results": {"notes": ["Charges from +1 to −1 were calculated, in a supercell of 84 atoms whose images lie 12.9 Å apart. There, at one mean-value k-point, away from Γ, VASP relaxed nine defect structures with PBEsol, and then, with r²SCAN+rVV10, the best at each charge that the defect held. A relaxation stops, often at its first step in the second functional, once it is predicted to gain under 4 meV more in the first or 8 meV in the second, and that gain is counted. One that runs out of steps may have up to 50 meV left. The size correction (after Kumagai and Oba) uses a static permittivity of 16 to 20 by axis. Of two sites it is on the one that is lowest at a charge of −1, by 0.10 eV in PBEsol. Its other charges were started only there, and on another site its levels may differ.", "VASP then ran HSE06 on two of the defect's structures and on the perfect cell, with the atoms held. Those are the states that were stable in r²SCAN or might become so, and the hybrid hasn't tested any other charge. The valence-band top is the perfect cell's highest level, moved by r²SCAN's step from its k-point to the true top, and the gap of 1.0 eV is HSE06's by our DFT code. These values leave out spin–orbit coupling, which narrows the ground state's gap by 0.22 eV.", "As the Fermi level rises through the gap, the defect's charge goes from 0 to −1. (0/−1) is shallow: no deeper state of its hole was found, and a hydrogen-like model with a calculated band mass of 0.45 free-electron masses binds it by roughly 0.019 eV. No positive state was found to be stable in the gap.", "Counting from the valence-band top, the study from r²SCAN+rVV10's energies, in the same gap, has (0/−1) shallow, about 0.019 eV from the valence-band top by a hydrogen-like model.", "At a charge of −1, it has 6 Te at 3.17 to 3.39 Å, where Sc had 6 Te at 2.89 to 2.97 Å, and lies 0.5 Å off the site.", "In HSE06 some of the charge is in a band at a charge of 0, so that state is left out.", "These further numbers aren't settled. A state at a charge of 0 isn't counted, since some of the charge is in a band. If it is counted, then by HSE06's own states, at 0 and −1, (0/−1) lies 0.04 eV inside the valence band. The energy of so spread a hole depends on the cell. At its one k-point, the perfect crystal's highest filled level lies 0.23 eV below the valence-band top, and the hole gains up to 0.05 eV by exchange with itself.", "The remaining notes are on the crystal's structure and ground state.", "The ground state's band edges weren't searched for again with spin–orbit coupling, so its gap with that may be too wide."], "on_the_method": {"known_error": "This sort of defect wasn't checked systematically, but donors' levels deeper than 0.1 eV were 0.3 eV from measured ones on average, and anion vacancies' 0.5 eV."}}, "run_times": {"this_property": ["Our DFT code, r²SCAN single point, 2 runs (28 atoms): 23 s (12 k-points) and 91 s (60 k-points) on 4 vCPUs (Intel Xeon).", "Our DFT code, r²SCAN single point with band energies (28 atoms, 24 k-points, bands at 63 k-points): 4 s on one H100 GPU.", "Our DFT code, r²SCAN single point with band energies (28 atoms, 24 k-points, bands at 4 k-points): 67 s on 4 vCPUs (Intel Xeon Platinum 8375C).", "Our DFT code, HSE06 single point with band energies (28 atoms, 10 k-points, bands at 1 k-point): 4.8 min on 32 vCPUs (AMD EPYC).", "Our DFT code, r²SCAN single point with band energies (28 atoms, 24 k-points, bands at 4 k-points): 16 s on 16 vCPUs (AMD EPYC).", "Our DFT code, r²SCAN DFPT Γ-point phonons, permittivity and Born charges with their ground state (28 atoms, 60 k-points, further k-points of its own for the field's response): 9.6 min on 16 vCPUs (AMD EPYC).", "pydefect, finite-size charge corrections, 9 runs: 2 to 3 s each on 4 vCPUs, summing to 20 s.", "Its runs, timed or not, include those on the perfect crystal, and the semilocal search for the defect's structures."]}}